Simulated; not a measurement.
{"fragment": "CHCHC(CC)CC", "formula": "C7H2", "face": "RuAl(110)", "about": "Part of a network of reactions for the thermal atomic layer deposition of RuAl on itself. The slab was cut from the crystal at rev-vdW-DF2's lattice (a = 2.993 Å), and is 6.3 Å thick, with its lowest 50% of atoms held and Al and Ru outermost. In rev-vdW-DF2 its surface energy is 42% above that of the lowest face that was tried, (100), at chemical potentials midway between those of the film's equilibria with its two neighbouring solids. In rev-vdW-DF2's tests of this slab with Cl, CO and an adatom, a finer k-mesh than the energies' moved an energy of adsorption by up to 0.007 eV (0.4%), a wider cell (where the site was the same) by 0.01 eV (0.6%), and more held layers by 0.05 eV (2.7%), where the percentages are of those energies' mean size. The clean slab has no moment in rev-vdW-DF2, but r²SCAN+rVV10 has a magnetic state that is 1 meV an atom lower, which isn't used.", "method": "Plane-wave PAW DFT. rev-vdW-DF2 made the structures and vibrations, from starts that learned potentials proposed, and r²SCAN+rVV10, optB88-vdW and RPBE are single points on those structures. optB88-vdW is close kin to rev-vdW-DF2, so their agreement shows little, and RPBE has no dispersion, so it binds large fragments too weakly. A star marks what is adsorbed. Each fragment is alone in its cell on a clean face, where a film that grows is crowded and rough. Energies are electronic, with no zero-point energy unless they say so. The slab is Al32Ru32, with its lowest 32 atoms held, in a cell of 1.01 nm² by 22.5 Å, with a dipole correction. Its k-mesh is 2×2 shifted for structures and 3×3 for energies, which are extrapolated from a Gaussian smearing of 0.2 eV. Each energy had a search for lower electronic states. rev-vdW-DF2's also tested for a magnet, and the other methods have spin only where it found one. Free molecules and solids were relaxed in rev-vdW-DF2 too, in cells and meshes of their own, and each method has one cutoff for them and the slab. Atoms count as bonded within 1.22 times the sum of their covalent radii plus 0.1 Å, and hollows of different stacking aren't told apart. Wavenumbers are with the slab held still, so by the reduced mass the stretch of a bond to one of its atoms is too low, by up to about half where that atom is much the lighter.", "search": "The learned potential PET-MAD relaxed 112 starts, which were made by docking it at random sites. It then tried 96 changes to the lowest. Another learned potential relaxed 144 more starts. DFT relaxed 5 of the proposed structures.", "known_errors": ["Against 9 binding energies of H, O and small molecules on Ru, Rh and Ir, derived from measurements, the mean absolute error was 0.33 eV (29% of the mean size) in rev-vdW-DF2, 0.49 (43%) in r²SCAN+rVV10, 0.33 (29%) in optB88-vdW and 0.29 (25%) in RPBE. In rev-vdW-DF2, all of them were too strong. RPBE's error is mostly that of NH₃ and two alkanes, which it binds too weakly or not at all. In rev-vdW-DF2, 7 differences between them of over 0.2 eV (0.61 on average) were 25% off, and 100% had the right sign. So rev-vdW-DF2 missed our pass mark (0.2 eV and 25%, with differences under 50% off and 85% right in sign). Trends between faces are barely tested. No measured case had a halogen, a precursor or a large ligand, or was on Mo or a compound.", "A random 75 early fragments were searched again, about three times as hard and from another seed. In rev-vdW-DF2 that found a state over 0.1 eV lower (3% of a mean formation energy) in 6 of them, by at most 0.8 eV. The larger ones among them had had about 50 to 65 starts on PET-MAD, where later ones have 112."], "first_starts_that_became_something_else_on_PET-MAD": {"cyclo[C(CC)CCCHCH]*": 5, "cyclo[C(C)C(CC)CHCH]*": 1}, "formation_energy_eV": {"reaction": "7 CH4(g) → CHCHC(CC)CC* + 13 H2(g)", "rev-vdW-DF2": 9.48, "r²SCAN+rVV10": 10.27, "optB88-vdW": 9.7, "RPBE": 11.77, "range": "2.29 eV, 22% of their mean size (0.79 eV without RPBE)", "signs": "agree"}, "in_rev-vdW-DF2": {"bonded": "C to 1 Al and 2 Ru; C to 2 Al and 1 Ru; C to 1 Al and 1 Ru (×2); C to 2 Al and 2 Ru; C to 1 Ru; C to 2 Ru", "bonds_to_the_slab_Å": {"C1–Ru(s)": [2.01, 2.1], "C1–Al(s)": [2.08], "C2–Ru(s)": [2.13], "C2–Al(s)": [2.24, 2.46], "C3–Ru(s)": [2.3], "C3–Al(s)": [2.43], "C4–Al(s)": [2.15], "C4–Ru(s)": [2.15], "C5–Al(s)": [2.06, 2.15], "C5–Ru(s)": [2.12, 2.33], "C6–Ru(s)": [2.17], "C8–Ru(s)": [2.08, 2.25]}, "own_bonds_Å": {"C1–C2": 1.35, "C2–C3": 1.47, "C3–C4": 1.49, "C4–C5": 1.36, "C3–C6": 1.47, "C6–H7": 1.1, "C6–C8": 1.43, "C8–H9": 1.11}, "bader_charge_e": -2.85, "bader_charges_e": {"C1": -0.62, "C2": -0.5, "C3": -0.08, "C4": -0.39, "C5": -0.89, "C6": -0.08, "H7": 0.06, "C8": -0.38, "H9": 0.03}, "work_function_eV": {"clean": 4.91, "with_it": 4.83}, "d_band_centre_of_the_bonded_atoms_when_clean_eV": -0.83, "largest_move_of_a_slab_atom_Å": 0.38, "wavenumbers_cm-1": "183 232 259 302 352 383 401 412 450 467 490 508 545 565 633 709 772 861 985 1065 1174 1194 1320 1372 1442 2896 3023", "poses_and_their_eV_above_it_on_the_structures_mesh": [["C to 2 Al and 2 Ru; C to 1 Al and 1 Ru (×2); C to 1 Al; C to 1 Al and 2 Ru; C to 1 Ru; C to 2 Ru", -0.01], ["C to 1 Al and 2 Ru; C to 2 Al and 1 Ru; C to 1 Al and 1 Ru (×2); C to 2 Al and 2 Ru; C to 1 Ru; C to 2 Ru", 0.0], ["C to 1 Al and 2 Ru (×3); C to 1 Al and 1 Ru (×2); C to 1 Al; C to 1 Ru", 0.14], ["C to 1 Al and 2 Ru (×3); C to 1 Al and 1 Ru; C to 1 Ru; C to 1 Al; H to 1 Ru", 0.25]], "structure_Å": "C1 0.00 0.00 1.30; C2 1.23 0.54 1.45; C3 2.65 0.36 1.76; C4 3.57 1.52 1.57; C5 3.39 2.79 1.13; C6 3.20 -0.92 2.22; H7 3.99 -0.86 2.98; C8 2.85 -2.21 1.70; H9 3.34 -3.00 2.30; Al(s) 1.08 -0.98 -0.19; Ru(s) 0.11 1.67 0.03; Ru(s) -1.47 -0.74 0.15; Al(s) 2.56 1.60 -0.33; Ru(s) 3.68 -0.86 0.10; Ru(s) 5.19 1.69 0.16; Al(s) 4.61 4.21 0.06; Ru(s) 2.05 4.06 0.07; Ru(s) 1.93 -3.26 0.15"}, "run_times": ["a search for a fragment's poses with the learned potential PET-MAD (73 atoms): 512 s on 16 vCPUs (Intel Xeon).", "relaxations with a learned potential, and not DFT (73 atoms): 24 s on one shared H100.", "rev-vdW-DF2 relaxation of a slab, 6 runs (64 to 73 atoms): 22 to 107 s each on 16 vCPUs (AMD EPYC, Intel Xeon).", "rev-vdW-DF2 single point on a slab, with a search for lower electronic states, 4 runs (64 to 73 atoms): 40 to 566 s each on 16 vCPUs (AMD EPYC, Intel Xeon).", "r²SCAN+rVV10 single point on a slab, with a search for lower electronic states, 2 runs (64 to 73 atoms): 60 to 95 s each on 16 vCPUs (AMD EPYC).", "optB88-vdW single point on a slab, with a search for lower electronic states, 2 runs (64 to 73 atoms): 58 to 61 s each on 16 vCPUs (Intel Xeon).", "RPBE single point on a slab, with a search for lower electronic states, 2 runs (64 to 73 atoms): 22 to 43 s each on 16 vCPUs (Intel Xeon).", "rev-vdW-DF2 force constants of an adsorbate by finite differences in the DFT code, 2 runs (73 atoms): 235 to 248 s each on 16 vCPUs (AMD EPYC)."]}